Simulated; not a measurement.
{"formula": "K2TaPN4", "space_group": "I-4", "property": "effective masses", "method": {"name": "r²SCAN without spin–orbit coupling or phonons, as the bare bands' conductivity masses, averaged over each edge's carriers at 300 K", "program": "The DFT code and BoltzTraP2 26.3.1", "known_error": "In our tests against HSE06 with spin–orbit coupling, r²SCAN's mean masses were 8% off for the electrons of 12 semiconductors and 13% off for the holes of nine, which were mostly too light."}, "notes": ["A carrier's mass is the harmonic mean over directions.", "The distance to the next band is the least at one k-point, among the states within 0.1 eV of the edge.", "Spin–orbit coupling splits a degenerate valence top, and can make the holes' density-of-states mass lighter.", "Coordinates of k are in the reciprocal axes of the conventional cell.", "The remaining notes are on the crystal's structure and ground state.", "The gap in r²SCAN is typically 20 to 30% too narrow, by our tests."], "caution": "Some of these results are doubtful; see the notes after them.", "structure": {"cell": {"a": 5.626, "c": 8.03}, "sites": [["K", "2a", 0, 0, 0], ["K", "2c", 0, 0.5, 0.25], ["Ta", "2b", 0, 0, 0.5], ["P", "2d", 0, 0.5, 0.75], ["N", "8g", 0.0723, 0.2722, 0.6341]], "relaxed_in": "r²SCAN", "starting_structure": "a calculated one from the Open Quantum Materials Database"}, "values": {"electron_mass_mₑ": 1.0, "electron_masses_by_direction_mₑ": {"in the ab plane": 0.99, "along c": 1.1}, "electron_density_of_states_mass_mₑ": 3.0, "effective_density_of_conduction_states_at_300_K_per_cm3": 1.3e+20, "conduction_bottom_at": "zone-boundary point k = (0.5, 0, 0.5)", "distance_to_the_next_conduction_band_eV": 0.5, "hole_mass_mₑ": 1.1, "hole_masses_by_direction_mₑ": {"in the ab plane": 0.97, "along c": 1.6}, "hole_density_of_states_mass_mₑ": 2.1, "effective_density_of_valence_states_at_300_K_per_cm3": 7.5e+19, "valence_top_at": "Γ", "distance_to_the_next_valence_band_eV": 0.0}, "ground_state": {"method": "r²SCAN", "program": "dft", "energy_above_hull_meV_per_atom": 0, "magnetic_order": "none"}, "notes_on_the_results": {"notes": ["Two bands meet at the valence top, to within 5 meV.", "HSE06 puts the conduction bottom at Γ, so the electrons' masses may differ from these."]}, "run_times": {"this_property": ["r²SCAN single point with band energies, 2 runs (8 atoms, 4×4×4 k-mesh): 6 s (bands at 67 k-points) and 6 s (bands at 70 k-points) on 4 vCPUs (AMD EPYC).", "r²SCAN single point with band energies, 4 runs (8 atoms, 4×4×4 k-mesh): from 6 s (bands at 279 k-points) to 10 s (bands at 320 k-points) on 16 vCPUs (AMD EPYC), summing to 29 s.", "BoltzTraP2, band interpolation and Boltzmann transport (8 atoms, 5 bands, 638 irreducible k-points): 32 s on 4 vCPUs (Intel Xeon).", "Together these used 11 vCPU-minutes."]}}